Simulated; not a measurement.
{"material": "amorphous SiO₂/largely crystalline HfO₂ with an oxide layer of 50% Dy and 50% W", "family": "dipole layers between amorphous silica and largely crystalline hafnia", "design": {"dopant": "Dy", "codopant": "W", "share": 50}, "added_cations_1e14_per_cm2": {"Dy": 3.63, "W": 3.63}, "method": "Learned potentials made this structure. NEP89 quenched the two films, and PET-MAD relaxed them, and then, with every mass set to 25 u, melted the middle of the stack at 5000 K, held it at 3200 K for 4.5 ps, cooled it to 1400 K in 9 ps and then to 100 K, and relaxed it. r²SCAN in our DFT code at 500 eV (PAW, Γ point, dipole correction) then relaxed it for up to 12 steps, towards 0.12 eV/Å. Atoms tagged 0 stayed where the potentials put them, and those tagged 2 moved as one body. The undoped stacks' and crystalline oxides' values were calculated beforehand in our DFT code, with the same PAW files. A threshold shift is the vacuum step of a blank, which is the same stack with a layer of HfO₂, less this stack's. The learned potential is poor for open 4f shells, so it melted Y in place of Dy, and only the DFT relaxation tells the two apart. There Dy is trivalent, with its 4f electrons held in the core, so their levels are left out of the gap.", "check_against_measurements": "This method missed its check: for six elements, differences between mean shifts were 0.32 V off, where 0.25 was allowed and predicting no change gives 0.44. That supports a large change's direction, and not its size. The other quantities are unchecked. Measured with Dy alone, in other stacks: about −0.25 V from a 1 nm cap, of which an unknown share reached the interface (Van Elshocht et al., Journal of Vacuum Science and Technology B 27, 209, 2009). No measured shift was compared for W.", "limits": "There is no silicon channel, gate metal or fixed charge, and the layer was put at the interface by hand. The potentials have no explicit long-range electrostatics. PET-MAD's energies favour large dipoles more than r²SCAN's do, so it probably exaggerates differences between layers. The slab's free faces can set its gap. The melt's height is fixed by an assumed volume for each oxide, which the added thickness mostly repeats.", "note": "This is one small glass. Its step scatters from glass to glass by 0.6 to 1.2 V, depending on the layer, so only the mean of many is a prediction. A state's shares are as our DFT code divides it among the atoms, and another division would give other shares.", "caution": "Some of these results are doubtful; see the notes after them.", "zero_of_the_shifts": "The blank only adds HfO₂ to HfO₂, which should shift nothing, yet its vacuum step lies 0.26 ± 0.05 V from that of the stack with no layer, for an unknown cause. So the zero of these shifts is unsure by about that much, and those from the blank were mostly more negative than the measured ones.", "threshold_shift_of_all_cells_V": {"mean": -0.297, "standard_error": 0.073, "cells": 128, "mean_from_the_stack_with_no_layer": -0.032}, "r2SCAN": {"vacuum_step_hafnia_less_silica_eV": -1.281, "slab_gap_eV": 3.378, "highest_filled_state_shares": {"O": 0.95, "Si": 0.04, "Hf": 0.0, "Dy": 0.01, "W": 0.0}, "lowest_empty_state_shares": {"O": 0.42, "Si": 0.01, "Hf": 0.03, "Dy": 0.01, "W": 0.53}, "threshold_shift_V": -0.573, "largest_force_left_eV_per_angstrom": 0.082, "dopants": {"Dy": {"effective_coordination_number": 5.33, "oxygen_bond_angstrom": 2.25, "share_of_its_oxygens_on_Si": 0.32, "share_of_its_oxygens_on_Hf": 0.37}, "W": {"effective_coordination_number": 4.06, "oxygen_bond_angstrom": 1.8, "share_of_its_oxygens_on_Si": 0.12, "share_of_its_oxygens_on_Hf": 0.38}}, "Si_O_Si_bridges": 45, "oxygens_on_one_Si": 6, "O_O_bonds": 0}, "structure_from_the_learned_potentials": {"cell_angstrom": [10.5, 10.5, 30.0], "elements": "O O O O O O O O O O Si O O Si O Si O Si Si Si O O Si O Si Si O O O O O O O O O Si Si Si Si O O O O Si Si Si Si O O O O O O Si O Si Si Si O Si Si O O O Si O O O O O O O Hf O O Hf O O O Hf Hf O Hf O Hf Hf Hf Hf O Hf O O Hf O O O Hf Hf Hf O O O O O O O O O O O O Hf Hf O Hf Hf O O O Hf O O Hf O O O O O Hf O O O O O O Hf O O Hf O O O O Hf O O Dy O Dy O O O W O O O Dy O O O O O O W O W Dy O O W", "tags": "00000010100110011001011100111000000101111111001101010010101110101011111111121122221111221121212211222221111222121122121111112121212212212211222211111111111111111111111111", "positions_angstrom": [[5.554, 1.892, 6.32], [6.562, 4.452, 5.812], [10.26, 9.547, 7.758], [0.335, 1.472, 8.876], [4.855, 10.169, 7.685], [3.696, 0.195, 5.344], [0.064, 2.642, 11.135], [0.95, 10.071, 5.431], [9.703, 8.999, 14.74], [6.982, 8.707, 7.786], [5.445, 3.518, 6.615], [3.356, 7.422, 13.754], [4.053, 0.48, 11.657], [2.313, 3.588, 6.248], [0.058, 5.784, 8.023], [3.28, 7.235, 9.469], [5.196, 8.896, 12.617], [0.138, 5.9, 6.409], [1.889, 1.726, 8.48], [4.269, 7.561, 12.476], [4.656, 7.613, 8.59], [1.858, 7.865, 8.835], [0.108, 7.82, 13.919], [8.217, 3.873, 9.675], [2.177, 0.62, 5.804], [10.296, 10.442, 9.086], [9.491, 4.684, 11.818], [1.109, 0.674, 12.552], [8.196, 2.147, 11.586], [8.821, 9.131, 5.727], [3.919, 3.954, 6.157], [5.776, 3.847, 8.204], [0.394, 7.495, 6.059], [2.238, 0.575, 7.413], [6.264, 9.827, 5.544], [5.342, 10.034, 11.517], [7.304, 8.705, 6.172], [0.967, 2.287, 12.473], [0.992, 6.476, 9.202], [9.662, 6.847, 13.104], [8.741, 0.227, 9.708], [6.066, 5.424, 10.158], [3.531, 7.682, 11.01], [3.598, 2.008, 11.177], [7.601, 5.665, 6.255], [6.919, 4.729, 9.008], [8.257, 0.528, 11.237], [0.903, 8.664, 12.787], [7.612, 5.646, 7.877], [2.478, 5.748, 9.517], [9.173, 5.46, 5.808], [9.25, 10.158, 12.168], [2.057, 3.175, 7.796], [10.387, 9.056, 6.215], [0.586, 9.761, 10.334], [5.102, 0.3, 6.201], [6.557, 5.694, 11.691], [5.566, 8.991, 8.55], [2.494, 2.718, 12.165], [0.361, 9.918, 11.935], [9.102, 3.385, 10.971], [7.103, 7.134, 5.718], [6.964, 4.426, 12.557], [1.957, 2.213, 5.382], [9.385, 6.269, 11.63], [1.336, 4.87, 5.898], [5.709, 9.487, 10.051], [7.848, 6.686, 11.361], [4.947, 2.821, 11.321], [10.46, 6.688, 10.465], [2.884, 1.721, 9.741], [6.739, 0.335, 11.846], [4.873, 3.072, 19.117], [1.458, 4.504, 20.76], [8.567, 7.074, 20.824], [1.471, 7.324, 23.123], [8.114, 9.798, 20.148], [1.697, 3.174, 17.096], [8.47, 5.958, 24.599], [10.221, 4.659, 24.228], [4.973, 2.074, 23.126], [4.973, 5.955, 24.596], [10.256, 5.622, 20.537], [8.492, 1.789, 20.967], [1.436, 3.051, 19.277], [8.692, 8.165, 18.96], [6.719, 9.907, 24.225], [6.723, 4.662, 24.226], [8.091, 2.463, 14.43], [6.695, 0.62, 20.538], [6.719, 8.435, 22.834], [8.532, 4.495, 20.76], [1.47, 2.073, 23.128], [4.301, 2.103, 17.04], [1.469, 8.764, 24.648], [8.469, 0.706, 24.603], [4.766, 8.313, 18.947], [10.195, 0.462, 20.531], [10.219, 9.909, 24.226], [3.222, 3.184, 22.842], [10.221, 3.185, 22.84], [8.468, 8.764, 24.646], [4.974, 3.515, 24.653], [3.113, 7.066, 19.058], [10.493, 6.987, 18.963], [4.945, 7.054, 20.904], [3.175, 1.856, 19.202], [4.967, 0.705, 24.598], [10.221, 8.434, 22.836], [3.221, 8.436, 22.836], [3.09, 9.569, 18.909], [8.47, 7.323, 23.121], [3.259, 5.666, 20.509], [4.867, 7.497, 17.032], [4.97, 7.323, 23.122], [3.222, 4.659, 24.228], [1.524, 9.801, 20.932], [1.471, 5.954, 24.597], [5.085, 4.546, 20.508], [6.791, 5.778, 20.489], [10.259, 4.4, 18.781], [1.386, 1.792, 20.988], [1.515, 8.404, 19.498], [1.48, 7.042, 21.041], [8.472, 3.516, 24.653], [10.32, 9.477, 19.151], [10.218, 5.906, 22.641], [7.114, 4.688, 18.743], [8.471, 2.072, 23.128], [4.943, 1.85, 20.988], [1.47, 3.512, 24.656], [3.213, 0.657, 22.642], [3.545, 3.82, 14.942], [3.221, 5.908, 22.642], [10.216, 0.656, 22.643], [3.268, 0.406, 20.538], [4.97, 8.763, 24.649], [6.718, 0.657, 22.642], [8.525, 3.124, 19.158], [5.119, 9.836, 20.376], [1.468, 0.704, 24.6], [6.722, 5.907, 22.638], [6.723, 3.186, 22.839], [3.219, 9.91, 24.226], [8.598, 9.644, 17.258], [8.772, 2.795, 17.036], [0.038, 5.902, 16.917], [3.442, 10.049, 15.742], [3.004, 7.804, 15.75], [10.366, 1.028, 15.9], [4.968, 4.452, 17.266], [0.99, 8.933, 16.936], [10.068, 9.822, 16.317], [5.611, 10.066, 17.558], [0.304, 2.747, 13.882], [6.683, 7.349, 19.021], [6.549, 6.088, 17.151], [3.115, 4.304, 18.926], [2.42, 5.758, 16.626], [8.6, 6.944, 17.208], [0.876, 7.098, 15.099], [9.638, 4.618, 15.408], [5.322, 6.358, 12.448], [9.498, 2.84, 15.365], [6.699, 2.033, 19.042], [3.213, 4.12, 16.601], [6.26, 2.504, 12.976], [5.726, 1.02, 14.853], [10.221, 1.817, 19.051], [4.803, 0.541, 16.292]]}, "structure_after_r2SCAN": {"cell_angstrom": [10.5, 10.5, 30.0], "elements": "O O O O O O O O O O Si O O Si O Si O Si Si Si O O Si O Si Si O O O O O O O O O Si Si Si Si O O O O Si Si Si Si O O O O O O Si O Si Si Si O Si Si O O O Si O O O O O O O Hf O O Hf O O O Hf Hf O Hf O Hf Hf Hf Hf O Hf O O Hf O O O Hf Hf Hf O O O O O O O O O O O O Hf Hf O Hf Hf O O O Hf O O Hf O O O O O Hf O O O O O O Hf O O Hf O O O O Hf O O Dy O Dy O O O W O O O Dy O O O O O O W O W Dy O O W", "tags": "00000010100110011001011100111000000101111111001101010010101110101011111111121122221111221121212211222221111222121122121111112121212212212211222211111111111111111111111111", "positions_angstrom": [[5.554, 1.892, 6.32], [6.562, 4.452, 5.812], [10.26, 9.547, 7.758], [0.335, 1.472, 8.876], [4.855, 10.169, 7.685], [3.696, 0.195, 5.344], [0.225, 2.921, 10.983], [0.95, 10.071, 5.431], [9.893, 9.23, 14.629], [6.982, 8.707, 7.786], [5.445, 3.518, 6.615], [3.428, 7.587, 13.714], [4.187, 0.621, 11.653], [2.313, 3.588, 6.248], [0.058, 5.784, 8.023], [3.278, 7.266, 9.464], [5.276, 9.001, 12.578], [0.138, 5.9, 6.409], [1.889, 1.726, 8.48], [4.317, 7.687, 12.425], [4.656, 7.613, 8.59], [1.87, 7.874, 8.786], [0.259, 8.016, 13.826], [8.245, 3.929, 9.666], [2.177, 0.62, 5.804], [10.296, 10.442, 9.086], [9.467, 4.803, 11.847], [1.243, 0.885, 12.34], [8.366, 2.228, 11.548], [8.821, 9.131, 5.727], [3.919, 3.954, 6.157], [5.776, 3.847, 8.204], [0.394, 7.495, 6.059], [2.238, 0.575, 7.413], [6.264, 9.827, 5.544], [5.44, 10.135, 11.484], [7.304, 8.705, 6.172], [1.148, 2.503, 12.287], [1.007, 6.493, 9.181], [9.764, 7.071, 13.029], [8.76, 0.226, 9.697], [6.107, 5.487, 10.145], [3.545, 7.781, 10.979], [3.748, 2.111, 11.05], [7.601, 5.665, 6.255], [6.919, 4.729, 9.008], [8.363, 0.608, 11.223], [1.09, 8.854, 12.726], [7.612, 5.646, 7.877], [2.485, 5.778, 9.547], [9.173, 5.46, 5.808], [9.395, 10.298, 12.158], [2.057, 3.175, 7.796], [10.387, 9.056, 6.215], [0.647, 9.774, 10.284], [5.102, 0.3, 6.201], [6.594, 5.804, 11.664], [5.566, 8.991, 8.55], [2.682, 2.908, 12.008], [0.496, 10.07, 11.866], [9.198, 3.517, 10.93], [7.103, 7.134, 5.718], [6.983, 4.563, 12.571], [1.957, 2.213, 5.382], [9.416, 6.39, 11.616], [1.336, 4.87, 5.898], [5.748, 9.534, 10.032], [7.877, 6.808, 11.356], [5.131, 2.882, 11.105], [10.483, 6.744, 10.431], [2.939, 1.703, 9.696], [6.85, 0.419, 11.8], [5.18, 3.388, 18.86], [1.773, 4.832, 20.488], [8.878, 7.398, 20.557], [1.788, 7.66, 22.842], [8.426, 10.117, 19.906], [1.983, 3.469, 16.853], [8.787, 6.295, 24.318], [10.538, 4.995, 23.946], [5.29, 2.411, 22.845], [5.29, 6.292, 24.314], [10.564, 5.939, 20.278], [8.796, 2.118, 20.689], [1.745, 3.357, 19.018], [8.983, 8.46, 18.708], [7.036, 10.244, 23.944], [7.04, 4.999, 23.945], [8.282, 2.707, 14.252], [7.002, 0.936, 20.264], [7.036, 8.772, 22.552], [8.824, 4.826, 20.507], [1.787, 2.41, 22.846], [4.604, 2.422, 16.8], [1.786, 9.1, 24.367], [8.786, 1.042, 24.321], [5.078, 8.618, 18.705], [10.49, 0.776, 20.257], [10.536, 10.246, 23.945], [3.539, 3.521, 22.56], [10.538, 3.522, 22.558], [8.785, 9.101, 24.364], [5.291, 3.852, 24.371], [3.399, 7.376, 18.758], [10.796, 7.288, 18.702], [5.241, 7.391, 20.612], [3.485, 2.162, 18.939], [5.284, 1.042, 24.316], [10.538, 8.771, 22.555], [3.538, 8.773, 22.554], [3.403, 9.88, 18.646], [8.787, 7.66, 22.839], [3.556, 5.994, 20.223], [5.162, 7.825, 16.79], [5.287, 7.66, 22.84], [3.539, 4.995, 23.947], [1.819, 10.127, 20.643], [1.788, 6.291, 24.315], [5.396, 4.886, 20.222], [7.104, 6.091, 20.202], [10.554, 4.69, 18.555], [1.702, 2.114, 20.718], [1.81, 8.73, 19.208], [1.796, 7.374, 20.76], [8.789, 3.852, 24.371], [10.606, 9.796, 18.869], [10.535, 6.243, 22.359], [7.434, 5.021, 18.456], [8.788, 2.409, 22.846], [5.257, 2.187, 20.71], [1.787, 3.849, 24.374], [3.53, 0.994, 22.36], [3.817, 4.059, 14.68], [3.538, 6.244, 22.36], [10.533, 0.993, 22.361], [3.573, 0.718, 20.268], [5.287, 9.1, 24.368], [7.035, 0.994, 22.36], [8.817, 3.434, 18.908], [5.427, 10.165, 20.121], [1.785, 1.041, 24.319], [7.039, 6.244, 22.357], [7.04, 3.522, 22.557], [3.536, 10.247, 23.945], [8.822, 9.957, 17.067], [9.032, 3.046, 16.836], [0.306, 6.108, 16.712], [3.675, 10.349, 15.581], [3.192, 8.103, 15.69], [10.603, 1.288, 15.678], [5.264, 4.778, 16.978], [1.294, 9.241, 16.726], [10.318, 10.101, 16.161], [5.9, 10.367, 17.373], [0.516, 2.984, 13.695], [6.99, 7.655, 18.741], [6.85, 6.422, 16.834], [3.428, 4.606, 18.656], [2.705, 6.012, 16.382], [8.912, 7.242, 16.963], [1.048, 7.307, 14.987], [9.832, 4.871, 15.186], [5.363, 6.481, 12.406], [9.708, 3.095, 15.146], [6.995, 2.354, 18.77], [3.516, 4.392, 16.34], [6.371, 2.598, 12.855], [5.999, 1.18, 14.665], [10.537, 2.122, 18.796], [5.052, 0.809, 16.119]]}, "notes_on_the_results": {"known_limit": "Where our DFT code holds a lanthanide's 4f shell in the core, it uses pslibrary's PAW files with an added f projector. That projector was set by agreement with VASP, so a repeat in VASP isn't wholly independent. "}, "run_times": ["melt and quench of 2 cells with the learned potential PET-MAD, 64 runs (170 atoms): 2,054 to 5,430 s each on 4 vCPUs (AMD EPYC, Intel Xeon).", "r²SCAN relaxation in our DFT code, 128 runs (170 atoms): 115 to 960 s each on 16 vCPUs (AMD EPYC, Intel Xeon).", "HSE06 single point in our DFT code, 4 runs (170 atoms): 704 to 1,156 s each on 16 vCPUs (AMD EPYC, Intel Xeon)."]}